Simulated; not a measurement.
{"formula": "GaVO3", "space_group": "P2_1/m", "property": "electric field gradients and quadrupole couplings", "method": {"name": "r²SCAN+U (U = 1 eV on V)", "program": "dft", "known_error": "In our tests on 74 crystals, none a known magnet or with a U, 83 quadrupole couplings lay typically 10% from the measured ones, but small ones can be far off, and in four salts with nearly degenerate d orbitals Fe's Mössbauer splittings were mostly 1.6 to 3 times too large."}, "notes": ["The gradients are for atoms at rest. Vzz is the tensor's principal value of largest size. A coupling is the size of eQVzz/h, for the isotope's tabulated quadrupole moment Q (Stone, IAEA, INDC(NDS)-0833, 2021). A site's number counts its element's sites in the structure's order.", "The gradients are those of the magnetic state, whose order, uneven filling of the orbitals or slight distortion can give a site a gradient or an asymmetry that the structure's symmetry forbids. Where it makes a site's atoms differ, the largest is given. An NQR line leaves out the hyperfine field of that order, which would split it.", "The remaining notes are on the crystal's structure and ground state.", "In our tests on oxides, the gap in r²SCAN with a U missed measured ones by 0.5 eV on average, and was about as often too wide as too narrow.", "r²SCAN+U can choose the wrong magnetic order, or give one to a crystal that really has none."], "caution": "Some of these results are doubtful; see the notes after them.", "structure": {"cell": {"a": 5.068, "b": 3.118, "c": 7.317, "beta": 100.73}, "sites": [["Ga", "2e", 0.1533, 0.25, 0.1538], ["V", "2e", 0.2748, 0.25, 0.582], ["O", "2e", 0.4662, 0.25, 0.36], ["O", "2e", 0.7881, 0.25, 0.9628], ["O", "2e", 0.966, 0.25, 0.3579]], "relaxed_in": "r²SCAN+U (U = 1 eV on V)", "starting_structure": "a calculated one from the Alexandria database"}, "values": {"sites": {"Ga": {"Vzz_1e21_V_per_m2": -6.49, "asymmetry": 0.93, "Vzz_axis": "along b", "isotope": "69Ga", "quadrupole_coupling_size_MHz": 26.8, "highest_NQR_line_MHz": 15.2}, "V": {"Vzz_1e21_V_per_m2": 5.71, "asymmetry": 0.52, "isotope": "51V", "quadrupole_coupling_size_MHz": 7.18, "highest_NQR_line_MHz": 1.49}, "O1": {"Vzz_1e21_V_per_m2": 2.55, "asymmetry": 0.11, "isotope": "17O", "quadrupole_coupling_size_MHz": 1.58, "highest_NQR_line_MHz": 0.472}, "O2": {"Vzz_1e21_V_per_m2": -5.67, "asymmetry": 0.68, "isotope": "17O", "quadrupole_coupling_size_MHz": 3.51, "highest_NQR_line_MHz": 0.98}, "O3": {"Vzz_1e21_V_per_m2": 3.43, "asymmetry": 0.26, "isotope": "17O", "quadrupole_coupling_size_MHz": 2.12, "highest_NQR_line_MHz": 0.629}}}, "ground_state": {"method": "r²SCAN+U", "program": "dft", "energy_above_hull_meV_per_atom": 114, "magnetic_order": "antiferromagnetic"}, "notes_on_the_results": {"notes": ["By Löwdin's projections, Ga's p orbital along the axis of Vzz holds 0.43 electrons, and the two across it 0.43 each on average. These counts move charge from anions to cations, so they compare only between sites with like neighbours, and to about 0.03 electron. In our tests an imbalance of under 0.2 electron followed the gradient poorly.", "Where the asymmetry is near 1, Vzz's sign and axis say little.", "The remaining notes are on the crystal's structure and ground state.", "The crystal lies 114 meV per atom above another structure of this formula, one from our own calculations in space group C2/c.", "The electrons with a U may settle in several states, and this is the lowest that a search found in this cell."]}, "run_times": {"this_property": ["r²SCAN+U single point with electric field gradients (20 atoms, 192 k-points, spin-polarised): 31 s on 16 vCPUs (AMD EPYC).", "r²SCAN+U single point (20 atoms, 192 k-points, spin-polarised): 41 s on 16 vCPUs (AMD EPYC).", "Together these used 19 vCPU-minutes."]}}